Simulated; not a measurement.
{"formula": "FePtCl6·6H2O", "space_group": "P-1", "property": "Bader charges", "method": {"name": "r²SCAN+U+rVV10 (U = 2.5 eV on Fe), with Bader's analysis of the density", "program": "our DFT code", "known_error": "In our tests on over 100 crystals, our DFT code's and VASP's mean charges of an element differed by 0.01 e in the median, and by about 0.3 e at most, in perchlorates, where our DFT code's match a calculation with all the electrons."}, "notes": ["A Bader charge is not an oxidation state: in a salt it's usually smaller, and in an alloy it also counts how the atoms share the space.", "Our own script averages the atoms' charges, and gives any maximum of the density on a bond between two like atoms of a non-metal or metalloid to those atoms.", "The values leave out spin–orbit coupling.", "The remaining notes are on the crystal's structure and ground state.", "The crystal's structure is within 0.1 Å of space group R-3.", "In our tests on oxides, the gap in r²SCAN with a U missed measured ones by 0.5 eV on average, and was about as often too wide as too narrow.", "r²SCAN+U+rVV10 can choose the wrong magnetic order, or give one to a crystal that really has none.", "With a U, an order of the d orbitals can distort a crystal far more than it really does."], "caution": "The crystal's structure or ground state is in some doubt; see the notes after the results.", "structure": {"cell": {"a": 6.886, "b": 6.915, "c": 6.921, "alpha": 95.68, "beta": 95.24, "gamma": 95.72}, "sites": [["Fe", "1a", 0, 0, 0], ["Pt", "1h", 0.5, 0.5, 0.5], ["O", "2i", 0.0522, 0.8881, 0.7181], ["O", "2i", 0.1067, 0.2893, 0.9507], ["O", "2i", 0.2894, 0.9477, 0.1085], ["H", "2i", 0.0561, 0.1612, 0.3805], ["H", "2i", 0.1541, 0.8011, 0.7052], ["H", "2i", 0.1583, 0.3861, 0.0598], ["H", "2i", 0.1961, 0.3005, 0.8503], ["H", "2i", 0.3007, 0.8546, 0.2044], ["H", "2i", 0.3882, 0.0579, 0.1515], ["Cl", "2i", 0.2076, 0.5793, 0.3465], ["Cl", "2i", 0.3409, 0.2076, 0.5754], ["Cl", "2i", 0.4229, 0.6539, 0.7937]], "relaxed_in": "r²SCAN+U+rVV10 (U = 2.5 eV on Fe)", "starting_structure": "a calculated one from the Materials Project"}, "values": {"mean_charges_e": {"Fe": 1.57, "Pt": 1.08, "O": -1.24, "H": 0.62, "Cl": -0.44}, "mean_basin_volumes_Å3": {"Fe": 9.7, "Pt": 14.2, "O": 17.4, "H": 2.1, "Cl": 28.4}}, "ground_state": {"method": "r²SCAN+U+rVV10", "program": "our DFT code", "energy_above_hull_meV_per_atom": 0, "magnetic_order": "ferromagnetic", "kind_of_order_is_decided_in_this_method": false}, "notes_on_the_results": {"notes": ["The remaining notes are on the crystal's structure and ground state.", "The crystal's relaxation began in space group R-3 with 26 atoms in the primitive cell, and didn't keep that symmetry.", "The magnetic order is undecided, since the lowest states are too close to rank with confidence."]}, "run_times": {"this_property": ["Our DFT code, r²SCAN+U+rVV10 single point with Bader charges (26 atoms, 128 k-points, spin-polarised): 74 s on 16 vCPUs (Intel Xeon)."]}}